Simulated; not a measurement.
{"formula": "LuCrB4", "space_group": "Pbam", "property": "orbital make-up of the electronic states", "method": {"name": "r²SCAN, with Löwdin's projections of the states", "program": "our DFT code", "known_error": "In our tests on 61 crystals, our DFT code and VASP agreed within 0.05 eV on a centre and 1 point on a share nine times in ten, but another choice of orbitals often changes a share by 10 to 60% of itself, and typically moves a centre by 0.1 eV, or by 0.3 for an early metal's d and 0.7 for a metal's p."}, "notes": ["Our DFT code projects the states on free atoms' orbitals, made orthogonal by Löwdin's method, and our own script averages over energy, so counts and shares are approximate.", "A shell's centre is the mean energy of the middle 80% of its filled states, over all its element's atoms, and its marks are the means around their 10% and 90% points. Its count includes its share of the bonds, so a formally empty shell has one too.", "Energies are from the Fermi level, and states are counted down to −12 eV, or −17 for Lu 5d, Cr 3d and B 2p. A shell may have gaps between its marks, so its centre is a mean and needn't be a level. Weight in a distant band can pull a mark far out, and the centre too.", "Densities of states are of both spins, and are converged to about 5%, except beside narrow peaks and in dips. Those at the Fermi level are averaged over about 0.1 eV, so beside a steep edge they take in its tail.", "The rest of the states lies in shells that aren't named, such as most elements' outer s, or in no orbital, as between the atoms. Most metals' empty p shells aren't projected on, so their neighbours' counts and shares take in part of that weight.", "The d shell of Lu is wide enough to take in part of the neighbours' states, so its weight in the filled states and at the Fermi level can be too high.", "r²SCAN puts Lu's filled 4f levels too high, so their centre is too shallow.", "These states are calculated without spin–orbit coupling, which would split Lu 4f.", "The remaining notes are on the crystal's structure and ground state.", "r²SCAN can give a metal moments that are too large, or that the real one lacks, and can choose the wrong order."], "values": {"filled_shells": {"Lu 5d": {"electrons_per_atom": 2.1, "centre_eV": -4.39, "lower_mark_eV": -10.3, "upper_mark_eV": -1.1}, "Lu 4f": {"electrons_per_atom": 14.0, "centre_eV": -4.37, "lower_mark_eV": -4.5, "upper_mark_eV": -4.2}, "Cr 3d": {"electrons_per_atom": 5.0, "centre_eV": -2.7, "lower_mark_eV": -6.6, "upper_mark_eV": -1.0}, "B 2p": {"electrons_per_atom": 2.5, "centre_eV": -4.69, "lower_mark_eV": -9.6, "upper_mark_eV": -1.9}}, "states_at_the_fermi_level_per_eV_per_atom": 0.034, "mean_states_per_eV_per_atom_in_ranges_from_the_fermi_level": {"−1.5 to 0 eV": 0.25, "−0.3 to 0 eV": 0.071, "0 to 0.3 eV": 0.051, "0 to 1.5 eV": 0.31}, "shares_at_the_fermi_level_percent": {"Cr 3d": 44, "Lu 5d": 31, "B 2p": 20, "Lu 4f": 1, "the rest": 4}, "states_at_the_fermi_level_per_eV_per_atom_of_its_element": {"Lu 5d": 0.063, "Lu 4f": 0.001, "Cr 3d": 0.089, "B 2p": 0.01}}, "structure": {"cell": {"a": 5.874, "b": 11.35, "c": 3.386}, "sites": [["Lu", "4g", 0.1249, 0.1511, 0], ["Cr", "4g", 0.1273, 0.417, 0], ["B", "4h", 0.0242, 0.6926, 0.5], ["B", "4h", 0.1143, 0.5474, 0.5], ["B", "4h", 0.1355, 0.968, 0.5], ["B", "4h", 0.2149, 0.8147, 0.5]], "relaxed_in": "r²SCAN", "starting_structure": "a calculated one from the Materials Project"}, "ground_state": {"method": "r²SCAN", "program": "our DFT code", "energy_above_hull_meV_per_atom": 0, "magnetic_order": "antiferromagnetic"}, "notes_on_the_results": {"notes": ["Within 1.5 eV of the Fermi level the density of states, per eV and atom and averaged over about 0.1 eV, is highest (0.63) at the upper end of that range. Within 1.5 eV of the Fermi level it is lowest (0.028) at +0.05 eV."]}, "run_times": {"this_property": ["Our DFT code, r²SCAN single point with density of states (24 atoms, 198 k-points, 1,254-point k-mesh for the density of states, spin-polarised): 4.3 min on 16 vCPUs (AMD EPYC)."]}}